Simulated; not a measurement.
{"formula": "Mg3Al2", "space_group": "P4_132", "property": "barrier to an atom's migration", "of": {"atom": "Mg", "mechanism": "vacancy", "path": "the easiest"}, "method": {"name": "r²SCAN in a supercell, on paths from nudged elastic bands in the learned potential PET-MAD", "program": "The DFT code, with UPET 0.3.1 and ASE 3.30 for the paths", "known_error": "For vacancies in eight pure metals in our tests, plain r²SCAN missed measured barriers by 0.12 eV on average."}, "notes": ["The barrier is the least energy, above the lowest form of one isolated vacancy, at which the hops that were found join into an endless path. The energy to make the vacancy, its binding to other defects, and zero-point motion are left out.", "The supercell has 80 atoms and repeats every 12.7 Å, with the crystal's lattice held. The vacancy is neutral, since the crystal is a metal.", "The potential's own figures, the neighbours at the saddle and the size corrections come from structures that the learned potential PET-MAD relaxed and DFT didn't. The potential was trained on r²SCAN.", "For the vacancy and the saddle, DFT's energy is that of a structure which the potential relaxed and DFT didn't, since DFT's forces on it were already small. Only hops between Mg's own sites were tried, though in an alloy a path through another element's may be lower.", "Each energy has its own size correction, for the strain between the defect and its periodic copies, which the potential finds in a cell of 320 atoms.", "The search follows a limited number of forms and hops, and can miss a lower path.", "Fixed settings of the search for hops, unless a run says otherwise: BFGS relaxes the defect's forms to 0.015 eV/Å or for 150 steps, whichever comes first. Each hop is first relaxed halfway along, in up to 5 of the roomiest ways past the atoms in between. Only hops that may bear on a barrier, and a few more, get a band, by one of those ways. Another way gets one only if its middle lies below that band's top, so a lower way can be missed. A band starts with 5 to 9 images between its ends, and has springs of 1 eV/Å² and the improved tangent. FIRE moves it to 0.3 eV/Å or for 25 steps, and then, with its top image climbing and looser limits for the others, to 0.04 eV/Å or for 80 steps. A band that passes a resting place is split there. A top image that hasn't settled is then moved on its own, by BFGS. A hop is given up if its ends relax to other places, if over 0.12 eV/Å is left on its top image, or if an atom jumps over 2.2 Å between images. In a larger cell BFGS relaxes each form and saddle to 0.01 eV/Å or for 110 steps, with a saddle kept from moving along its unstable mode, or along its band if none is found. It counts as lost there if its fastest atom's distance to one of its 4 nearest neighbours changes by over 0.3 Å. Any band still running 120 minutes into the search is stopped, and so is any relaxation at 180 minutes.", "Fixed settings of the denser bands in PET-MAD: up to 12 hops that still have no saddle, and may decide the easiest path or the barrier that was asked for, get such bands from two starts, and keep the lower. Those have 7 to 35 images between their ends, whatever number the run has set, and springs of 5 eV/Å². FIRE moves them whole for up to 250 steps, and only then do their top images climb, by BFGS. They are given up 220 minutes into the search, and in this potential the search's other two limits on time are 180 minutes longer than usual.", "Fixed settings of DFT's correction of a hop: it takes up to 10 quasi-Newton steps, which start from the potential's force constants and move no atom over 0.2 Å. They end once the next is predicted to change the energy by under 0.02 eV, or 0.06 after the last that is allowed, and that change is added. A saddle whose first forces reach 0.15 eV/Å (rms) is also tested by a step off it, if any step is left."], "values": {"barrier_eV": 0.42, "path_crosses_the_crystal": "in all three directions", "hops_calculated_in_DFT": [{"between": "two Mg sites", "length_Å": 3.09, "saddle_above_the_lowest_form_eV": 0.42}], "neighbours_of_the_moving_atom": {"at_the_limiting_saddle": "3 Al at 2.76 to 2.90 Å and 3 Mg at 2.87 to 3.27 Å", "nearest_other_atom_there": "Al at 3.43 Å", "nearest_Al_there_had_they_not_moved": "2.59 to 2.88 Å", "nearest_Al_when_it_is_on_its_lattice_site": "6 at 3.03 to 3.12 Å"}, "size_correction_in_the_barrier_eV": -0.01, "by_the_learned_potential_alone": {"barrier_eV": 0.43, "energies_along_the_limiting_hop_without_size_correction_eV": [0.0, 0.13, 0.35, 0.45, 0.33, 0.12, 0.0], "limiting_hop_bows_by_Å": 0.3}}, "structure": {"cell": {"a": 7.334}, "sites": [["Mg", "12d", 0.125, 0.2042, 0.4542], ["Al", "8c", 0.068, 0.068, 0.068]], "relaxed_in": "r²SCAN", "starting_structure": "a calculated one from the Open Quantum Materials Database"}, "ground_state": {"method": "r²SCAN", "program": "dft", "energy_above_hull_meV_per_atom": 0, "magnetic_order": "none"}, "notes_on_the_results": {"notes": ["On the potential's vacancy and saddle, r²SCAN found forces of 0.03 eV/Å (rms), for which the change from relaxing, under 0.02 eV, was only estimated.", "Of 3 candidate hops, the potential has a finished band for 2. With no correction for the cell's size, it has the limiting hop's top at 0.45 eV. The lowest hop that this calculation left to the potential is one of 3.07 Å along ⟨211⟩, with its top at 0.34 eV. Those with no finished band include one of 3.79 Å, whose roughly relaxed middle lies at 1.28 eV.", "In the supercell the potential has 0.45 eV for the saddle that limits its own easiest path, and on the same structures, with no atom moved, a second potential, PET-OMat, has 0.42 eV."]}, "run_times": {"this_property": ["The learned potential PET-MAD, relaxations and nudged elastic bands for a vacancy's hops, then single points of the smaller cell in PET-OMat (79 atoms, at least 2 paths, minima and saddles relaxed again with 319 atoms): 1.7 min on 16 vCPUs (AMD EPYC).", "The learned potential PET-MAD, finite-difference Hessian to precondition DFT's steps, 2 runs (79 atoms): 53 to 56 s each on 4 vCPUs (Intel Xeon).", "r²SCAN single point, 2 runs (79 atoms, 32 k-points): 43 to 62 s each on 16 vCPUs (AMD EPYC).", "Together these used 62 vCPU-minutes."]}}